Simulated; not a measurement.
{"formula": "Al7BN8", "space_group": "Cm", "property": "a dopant's or impurity's charge states, levels and formation energy", "of": {"defect": "interstitial H"}, "series": ["Guests between the atoms in Al7BN8 (Cm)", "H between the atoms in different crystals"], "results": {"r²SCAN": {"method": {"name": "r²SCAN supercell at one k-point, searched from several starting structures in PBEsol, corrected for its size, and set against HSE06's band edges, with the energies of the states that are stable or nearly so from a larger supercell of 240 atoms", "program": "VASP 6.6.1 for the supercells and the alignment of the band edges, and our DFT code for the host's permittivities, gap in HSE06 and competing phases, with our own scripts for the search, the relaxations and the size correction", "known_error": "As it's run here, 10 levels of interstitial hydrogen were 0.07 eV from measured ones on average, or 25% of their mean depth, and mostly too deep. The tests of the method as it's run here weren't blind: the calculation, and our rules for which values count, were refined after results on those cases had been seen, though nothing was fitted to them. With earlier builds and no larger supercell, a blind test passed our mark on hydrogen in eight semiconductors, whose depths were 0.07 eV from measured ones on average (17% of the mean depth). In wide gaps hydrogen came out deep where a shallow state is also seen. Formation energies were checked only for 8 interstitial 3d metals in Si, and were 0.43 eV (16%) from measured ones on average, and mostly too low.", "formation_energies": "They are VASP's, all lowered by 0.03 eV, which is our DFT code's difference from it on single points at a charge of +1, each with its own elements. That is because VASP's PAW files here are lighter."}, "values": {"host_band_gap_in_HSE06_eV": 5.08, "stable_charges": [1, -1], "transition_levels": [{"charges": "+1/-1", "above_valence_band_eV": 3.53, "below_conduction_band_eV": 1.56}], "formation_energy_with_fermi_level_at_valence_band_top_eV": {"+1": -2.0, "0": 2.07, "-1": 5.05}, "formation_energy_with_fermi_level_in_mid_gap_eV": 0.54, "growth_for_these_energies": {"favours_the_defect": "most", "chemical_potentials_from_elements_at_0_K_eV": {"H": -0.71}, "in_equilibrium_with": ["H₂ gas at 1000 K and 1 bar"]}}, "bader_charges": {"method": "Bader's partition of r²SCAN's density in our DFT code, on VASP's structures and spins, in units of e. They are usually much smaller than formal charges.", "by_the_cell's_charge": {"+1": {"guest": 0.31, "nearest_neighbours": [{"element": "N", "count": 1, "mean_charge": -2.02, "in_the_perfect_crystal": -2.39}]}, "−1": {"guest": -0.85, "nearest_neighbours": [{"element": "Al", "count": 4, "mean_charge": 2.5, "in_the_perfect_crystal": 2.5}, {"element": "N", "count": 2, "mean_charge": -2.41, "in_the_perfect_crystal": -2.39}]}}}, "second_code": {"method": "Our DFT code repeated the stable states in r²SCAN as single points on VASP's structures and spins, with its own PAW files and its own energies of the elements. It then searched each for a lower electronic state, with the spin free and the atoms held. The structures, the band edges, any change in a larger supercell and any hydrogen-like estimate are taken from the first calculation, so those aren't checked.", "levels_above_valence_band": {"(+1/−1)": {"VASP_eV": 3.53, "dft_eV": 3.54, "difference_as_percent_of_the_gap": 0.2}}, "formation_energy_from_the_elements_in_mid_gap": {"VASP_eV": -0.14, "dft_eV": -0.17, "difference_as_percent": -17.9}, "search_by_charge": {"+1": "It found no state more than 0.05 eV lower.", "−1": "It found no state more than 0.05 eV lower."}}, "g0w0": {"method": "Our DFT code ran G₀W₀ from r²SCAN, without spin–orbit coupling, on the host's own cell, with a k-mesh of 3×3×3, and on the defect's closed shells, with the supercell's 96 sites and one k-point. A closed shell's quasiparticle gives the level with the atoms held, and our own code corrects that for the cell's size, taking its charge as a point. VASP's energy of the relaxation that follows is added where an electron leaves, and subtracted where one arrives. A level that takes several electrons at once is the mean of its steps. These levels weren't converged in the cell's size or checked against measurements, and a d or f level can depend strongly on the functional from which G₀W₀ starts.", "host's_gap_eV": 5.84, "levels": {"(+1/−1)": {"r²SCAN's_level_as_percent_of_HSE06's_gap": 69, "G₀W₀'s_level_above_its_valence_band_eV": 3.78, "as_percent_of_its_gap": 65, "steps": [{"from_charge": 1, "to_charge": 0, "G₀W₀'s_level_with_the_atoms_held_eV": 5.38, "r²SCAN's_relaxation_energy_eV": 0.81, "change_in_a_larger_supercell_eV": -0.01}, {"from_charge": -1, "to_charge": 0, "G₀W₀'s_level_with_the_atoms_held_eV": 0.95, "r²SCAN's_relaxation_energy_eV": 2.0, "change_in_a_larger_supercell_eV": 0.04}]}}}}, "HSE06": {"method": {"name": "HSE06 supercell at one k-point, with the atoms relaxed from where r²SCAN left them after a search in PBEsol, and corrected for its size, with r²SCAN's changes of energy in a larger supercell of 240 atoms", "program": "Our DFT code, after the semilocal runs in VASP 6.6.1, with our own scripts for the search, the relaxations and the size correction", "known_error": "As it's run here, 10 levels of interstitial hydrogen were 0.06 eV from measured ones on average, or 23% of their mean depth. The tests of the method as it's run here weren't blind: the calculation, and our rules for which values count, were refined after results on those cases had been seen, though nothing was fitted to them. With an earlier build of VASP, no larger supercell and the atoms held, a blind test passed our mark on hydrogen in eight semiconductors, whose depths were 0.09 eV from measured ones on average (20% of the mean depth). In wide gaps hydrogen came out deep where a shallow state is also seen."}, "values": {"host_band_gap_eV": 5.04, "stable_charges": [1, -1], "transition_levels": [{"charges": "+1/-1", "above_valence_band_eV": 3.46, "below_conduction_band_eV": 1.58}]}}, "DD-RSH-CAM": {"method": {"name": "DD-RSH-CAM supercell at one k-point, with the atoms relaxed from where r²SCAN left them after a search in PBEsol, and corrected for its size, with r²SCAN's changes of energy in a larger supercell of 240 atoms", "program": "Our DFT code, after the semilocal runs in VASP 6.6.1, with our own scripts for the search, the relaxations and the size correction", "known_error": "As it's run here, 10 levels of interstitial hydrogen were 0.18 eV from measured ones on average, or 67% of their mean depth, and mostly too deep. We count that as a miss. The tests of the method as it's run here weren't blind: the calculation, and our rules for which values count, were refined after results on those cases had been seen, though nothing was fitted to them. With an earlier build of VASP, no larger supercell and the atoms held, a blind test passed our mark on hydrogen in eight semiconductors, whose depths were 0.13 eV from measured ones on average (29% of the mean depth). In wide gaps hydrogen came out deep where a shallow state is also seen."}, "values": {"host_band_gap_eV": 5.89, "stable_charges": [1, -1], "transition_levels": [{"charges": "+1/-1", "above_valence_band_eV": 4.13, "below_conduction_band_eV": 1.76}]}}}, "agreement": "The functionals r²SCAN, HSE06 and DD-RSH-CAM agree that this defect can turn positive (a donor level) or negative (an acceptor level), and that it is stable at a charge of +1 and −1. A level counts here however deep it is, and needn't dope the crystal. The one level that can be compared is (+1/−1): r²SCAN, HSE06 and DD-RSH-CAM put it 69%, 69% and 70% of the way up their gaps, and differ by 1% of the gap. These results aren't independent: the hybrids start from r²SCAN's structures and spins, or from each other's, and try no other charge, and r²SCAN takes HSE06's band edges.", "formation_energy_from_the_elements_in_mid_gap": {"about": "The guest comes from its element at 0 K, and any atom that it replaces returns to its own, so no compound limits their chemical potentials. The Fermi level is in the middle of HSE06's gap, and each method has its own lowest charge there. The elements have r²SCAN's structures and magnetic orders in each method, but for weak moments and moves worth under 0.05 eV, and any change that r²SCAN found in a larger supercell is added in each. Unless it's noted otherwise, the r²SCAN and rev-vdW-DF2 values are VASP's, shifted by our DFT code's difference from it on single points in r²SCAN. The HSE06 value comes from the same code and supercells as its levels, with no dispersion forces. The rev-vdW-DF2 value comes from single points in VASP on r²SCAN's structures and spins, at each charge within 0.5 eV of the lowest in r²SCAN. HSE06's and rev-vdW-DF2's formation energies haven't been checked against measurements.", "r²SCAN": {"program": "VASP, shifted towards our DFT code", "charge": 1, "energy_eV": -0.17}, "HSE06": {"program": "our DFT code", "charge": 1, "energy_eV": -0.19, "by_charge_with_fermi_level_at_valence_band_top_eV": {"+1": -2.71, "−1": 4.22}}, "rev-vdW-DF2": {"program": "VASP, shifted towards our DFT code", "charge": 1, "energy_eV": 0.07}, "agreement": {"on_the_sign": "too near zero to tell", "spread_eV": 0.26, "spread_as_percent_of_the_mean_size": 181}}, "explaining_quantities": {"about": "These are for the first supercell, and the charges that came out stable, except those whose energy is only an estimate. Each functional relaxes from the last one's structure, and stops once it's predicted to gain under 8 meV more (16 in r²SCAN, after its first step), so distances may be a few hundredths of an Å off its own minimum, or still the last one's. One k-point can split bonds that should be equal, by as much as 6% for a soft centre in a narrow gap, and so a splitting of that size doesn't show a real distortion. A guest's move off its site may be false too. Orbitals are Kohn–Sham ones at the supercell's one k-point, which misses the band edges, and count from that functional's own valence-band top with no correction for the cell's charge, so they aren't transition levels. The nearest atoms needn't all be bonded.", "host_band_edges_on_r²SCAN's_structure_with_the_mean_potentials_aligned": {"r²SCAN": {"valence_band_top_eV": 0.0, "conduction_band_bottom_eV": 4.35}, "HSE06": {"valence_band_top_eV": -0.65, "conduction_band_bottom_eV": 4.43}}, "host_static_permittivity_in_r²SCAN_principal_values": [8.9, 9.5, 9.6], "r²SCAN": {"moments_and_shares": "within VASP's atomic spheres", "by_charge": {"+1": {"nearest_atoms_Å": {"N": [1.02], "B": [1.84], "Al": [2.26, 2.3]}, "largest_move_of_a_host_atom_Å": 0.59, "the_cell's_moment_μB": 0, "highest_filled_orbital": {"eV": -0.21, "percent_on_the_guest": 0}, "lowest_empty_orbital": {"eV": 4.18, "percent_on_the_guest": 4}}, "-1": {"nearest_atoms_Å": {"Al": [1.87, 1.87, 2.01, 2.16], "N": [2.23, 2.23]}, "largest_move_of_a_host_atom_Å": 0.14, "the_cell's_moment_μB": 0, "highest_filled_orbital": {"eV": 0.59, "percent_on_the_guest": 25}, "lowest_empty_orbital": {"eV": 5.06, "percent_on_the_guest": 0}}}}, "HSE06": {"moments_and_shares": "Hirshfeld's and Voronoi's, in our DFT code", "by_charge": {"+1": {"nearest_atoms_Å": {"N": [1.01], "B": [1.86], "Al": [2.26, 2.3]}, "largest_move_of_a_host_atom_Å": 0.6, "the_cell's_moment_μB": 0, "highest_filled_orbital": {"eV": -0.23, "percent_on_the_guest": 0}, "lowest_empty_orbital": {"eV": 5.02, "percent_on_the_guest": 8}}, "-1": {"nearest_atoms_Å": {"Al": [1.87, 1.87, 2.02, 2.16], "N": [2.23, 2.22]}, "largest_move_of_a_host_atom_Å": 0.15, "the_cell's_moment_μB": 0, "highest_filled_orbital": {"eV": 0.61, "percent_on_the_guest": 30}, "lowest_empty_orbital": {"eV": 5.75, "percent_on_the_guest": 1}}}}, "DD-RSH-CAM": {"moments_and_shares": "Hirshfeld's and Voronoi's, in our DFT code", "by_charge": {"+1": {"nearest_atoms_Å": {"N": [1.01], "B": [1.89], "Al": [2.25, 2.29]}, "largest_move_of_a_host_atom_Å": 0.6, "the_cell's_moment_μB": 0, "highest_filled_orbital": {"eV": -0.24, "percent_on_the_guest": 0}, "lowest_empty_orbital": {"eV": 6.04, "percent_on_the_guest": 8}}, "-1": {"nearest_atoms_Å": {"Al": [1.87, 1.87, 2.02, 2.16], "N": [2.22, 2.22]}, "largest_move_of_a_host_atom_Å": 0.15, "the_cell's_moment_μB": 0, "highest_filled_orbital": {"eV": 0.68, "percent_on_the_guest": 32}, "lowest_empty_orbital": {"eV": 6.66, "percent_on_the_guest": 1}}}}}, "structure": {"host": {"relaxed_in": "r²SCAN", "relaxed_by": "our DFT code", "cell": {"a": 9.766, "b": 6.092, "c": 7.183, "beta": 132.7}, "sites": [["Al", "2a", 0, 0, 0], ["Al", "2a", 0.0951, 0, 0.6771], ["Al", "2a", 0.5158, 0, 0.004], ["Al", "4b", 0.2637, 0.2519, 0.5113], ["Al", "4b", 0.3422, 0.2447, 0.1726], ["B", "2a", 0.5887, 0, 0.6741], ["N", "2a", 0.3234, 0, 0.0039], ["N", "2a", 0.4203, 0, 0.671], ["N", "2a", 0.7938, 0, 0.9766], ["N", "2a", 0.9055, 0, 0.6749], ["N", "4b", 0.0727, 0.2707, 0.5221], ["N", "4b", 0.1504, 0.2458, 0.1743]], "starting_structure": "an ordered model of a disordered alloy, made by putting other elements into a structure from the Materials Project or the Crystallography Open Database and relaxing it with the learned potential PET-OMat"}, "defect_in_r²SCAN": {"supercell_vectors_Å": [[9.766, 0.0, 0.005], [4.883, -9.137, 0.003], [-0.018, 0.0, -10.558]], "the_16_nearest_atoms_from_the_guest_by_charge_Å": {"+1": [["N", 0.32, -0.81, -0.53], ["B", -0.61, 1.54, 0.8], ["Al", -0.39, -2.16, 0.53], ["Al", 2.19, -0.56, -0.39], ["Al", -0.4, -0.53, -2.24], ["N", 0.05, 1.14, 2.12], ["N", -2.05, 1.13, 0.56], ["N", 0.1, 2.48, -0.2], ["N", 2.61, 1.0, 0.51], ["Al", -2.8, -0.47, -0.32], ["N", 0.24, -1.98, 2.25], ["N", -2.22, -1.99, 0.53], ["N", -2.27, -0.45, -2.1], ["N", 0.24, 1.03, -2.99], ["Al", 1.98, 1.06, 2.24], ["Al", -0.41, -0.5, 3.15]], "-1": [["Al", 0.9, 1.46, 0.75], ["Al", 0.89, -1.46, 0.75], ["Al", 0.84, 0.0, -1.83], ["Al", -1.45, 0.0, 1.6], ["N", -1.02, 1.77, 0.89], ["N", -1.03, -1.77, 0.89], ["N", -1.06, 0.0, -2.1], ["Al", -1.49, 1.54, -0.99], ["Al", -1.49, -1.55, -0.99], ["N", 1.54, 1.53, -1.01], ["N", 1.54, -1.53, -1.01], ["N", 1.76, 0.0, 1.66], ["N", -0.85, 0.0, 3.36], ["Al", 1.03, 0.0, 3.39], ["N", -0.86, 3.04, -1.89], ["N", -0.86, -3.04, -1.89]]}}}, "notes": {"on all the methods": ["Charges from +1 to −1 were calculated, in a supercell of 96 atoms whose images lie 9.8 Å apart. There, at one mean-value k-point, away from Γ, VASP relaxed 64 defect structures with PBEsol, and then, with r²SCAN, the best at each charge that the defect held. A relaxation stops, often at its first step in the second functional, once it is predicted to gain under 4 meV more in the first or 8 meV in the second (16 after its first step), and that gain is counted. One that runs out of steps may have up to 50 meV left. The size correction (after Kumagai and Oba) uses a static permittivity of 8.9 to 9.6 by axis. Of the structures in PBEsol, 24 began from random places, at charges of +1 and −1. Where PBEsol left other forms near the best there, the lowest few were relaxed in r²SCAN too. Last, three in PBEsol began from the best structure of a nearby charge. That stage, with its finds carried to nearby charges, lowered the first supercell's own state by 1.62 eV at +1 and 1.24 eV at 0. Since the first supercell's size can decide between close structures, one more of them, at a charge of −1, was relaxed in r²SCAN in a larger one too. No clearly lower state came of that.", "Only its likeliest places and some random ones were calculated, so a lower one may have been missed.", "Only the nearest neighbours are listed, so longer bonds may be left out.", "Every value leaves out spin–orbit coupling, which in r²SCAN hardly changes the host's gap.", "The host was relaxed with its symmetry kept. On a coarser k-mesh that both codes took, VASP's gap with the supercell's PAW files differs from our DFT code's in HSE06 by −0.005 eV (−0.1%), and in DD-RSH-CAM by −0.019 eV (−0.3%).", "DD-RSH-CAM's share of exact exchange comes from the electronic permittivity in r²SCAN, and wasn't made self-consistent. Fitted to the screening in the random-phase approximation on r²SCAN's bands, its inverse range is 1.45 Å⁻¹.", "The search can still miss a lower structure. In 91 settled defects of a random sample, twelve further random starting structures at each charge that they held lowered the least energy at some Fermi level by over 0.1 eV in 11, in r²SCAN's first supercell. The median of those falls was 0.4 eV (17% of the gap), and the largest 1.9 eV. Counting unstable charges too, 27 of 424 states fell by over 0.1 eV. This record's values include no such further random structures.", "To scale any error here, 0.1 eV is 2% of this crystal's gap in HSE06. The tests and other runs of ours that the methods' notes cite mostly used earlier builds of the programs."], "on r²SCAN": ["Aligned by the mean electrostatic potential, HSE06's valence-band top lies 0.65 eV below r²SCAN's, and its conduction-band bottom 0.08 eV above r²SCAN's, whose gap is 4.35 eV with the supercell's settings. Unless it is said below, a deep level stays put while those edges move, so its depth changes by that edge's shift.", "With r²SCAN, VASP also relaxed the states that are stable or nearly so in a larger supercell, of 240 atoms whose images lie 14.4 Å apart, and corrected them likewise. That changed their energies by −0.03 eV at +1, −0.04 eV at 0 and 0.00 eV at −1. The results include those changes, while the structures are the first cell's. Any other charge takes the change of the nearest one that was repeated. Counting from the valence-band top, the first cell alone gave (+1/−1) at 3.51 eV.", "The level (+1/−1) takes more than one electron at once (negative U), and there the charge 0 lies 0.55 eV higher.", "At a charge of +1, it has 1 N at 1.02 Å. At a charge of −1, it has 4 Al at 1.87 to 2.16 Å and 2 N at 2.23 Å.", "H₂ is taken as no richer than at 1000 K and 1 bar, and all else is at 0 K. With the Fermi level less than 2.00 eV above the valence-band top, or less than 0.04 eV below the conduction-band bottom, its energy is below zero, so it would form until it had pushed the Fermi level back.", "HSE06 often makes so wide a gap too narrow, by a few tenths of an eV or, in the widest, by over 2 eV, so levels may lie further from one edge or both than is given, and one just inside the true gap may be missed. The edges' error also passes into the formation energies of charged states, and of those with a shallow or localised carrier.", "The chemical potentials rest on energies at 0 K in r²SCAN, by our DFT code, of the elements, the host and any competing phases, each relaxed within its symmetry and searched for lower magnetic states in small cells. Those phases were picked from lists of known and predicted crystals by earlier calculations and learned potentials' estimates, so one may have been missed. Unmeasured cells that seem to be only the host with a little of the guest weren't counted."], "on HSE06": ["Our DFT code then relaxed the perfect cell and three of the defect's structures in HSE06, on the same lattice. The perfect cell's atoms moved by up to 0.01 Å, which gained 0.01 eV, and the defect's structures were given the same moves beforehand. The valence-band top and the gap of 5.04 eV are HSE06's by our DFT code for the crystal's own cell, whose atoms were relaxed likewise, but on a k-mesh and with its symmetry kept. That narrowed the gap by 0.04 eV.", "At each structure's end our DFT code searched for a lower electronic state, with the net spin free. The atoms were held in that search, so it can miss a state that is lower only once they have moved. For the states that count it found none more than 0.03 eV lower.", "With r²SCAN, VASP also relaxed the states that are stable or nearly so in a larger supercell, of 240 atoms whose images lie 14.4 Å apart, and corrected them likewise. That changed their energies by −0.03 eV at +1, −0.04 eV at 0 and 0.00 eV at −1. HSE06 wasn't run in that cell, and its energies at those charges are given the same changes. Any other charge takes the change of the nearest one that was repeated.", "As the Fermi level rises through the gap, the defect's charge goes from +1 to −1. (+1/−1) lies 3.46 eV above the valence-band top and 1.58 eV below the conduction-band bottom. It takes more than one electron at once (negative U), and there the charge 0 lies 0.67 eV higher.", "Counting from the valence-band top, the study from r²SCAN's energies, in HSE06's gap of 5.08 eV on r²SCAN's structure, has (+1/−1) at 3.53 eV.", "At a charge of +1, it has 1 N at 1.01 Å. At a charge of −1, it has 4 Al at 1.87 to 2.16 Å and 2 N at 2.23 Å.", "The defect's own relaxation in HSE06 gained 0.01 eV at +1, 0.01 eV at 0 and 0.01 eV at −1.", "From H₂ gas at 1000 K and 1 bar, whatever else that would form, H⁺ costs −2.00 eV with the Fermi level at the valence-band top.", "HSE06 often makes so wide a gap too narrow, by a few tenths of an eV or, in the widest, by over 2 eV, so levels may lie further from one edge or both than is given, and one just inside the true gap may be missed."], "on DD-RSH-CAM": ["Our DFT code then relaxed the perfect cell and three of the defect's structures in DD-RSH-CAM, on the same lattice. The perfect cell's atoms hardly moved. The valence-band top and the gap of 5.89 eV are DD-RSH-CAM's by our DFT code for the crystal's own cell, whose atoms were relaxed likewise, but on a k-mesh and with its symmetry kept. That hardly changed the gap. DD-RSH-CAM's share of exact exchange falls from 100% at short range to 23% at long range, which is the inverse of the crystal's electronic permittivity, and is half way between at 0.3 Å.", "At each structure's end our DFT code searched for a lower electronic state, with the net spin free. The atoms were held in that search, so it can miss a state that is lower only once they have moved. For the states that count it found none more than 0.03 eV lower.", "With r²SCAN, VASP also relaxed the states that are stable or nearly so in a larger supercell, of 240 atoms whose images lie 14.4 Å apart, and corrected them likewise. That changed their energies by −0.03 eV at +1, −0.04 eV at 0 and 0.00 eV at −1. DD-RSH-CAM wasn't run in that cell, and its energies at those charges are given the same changes. Any other charge takes the change of the nearest one that was repeated.", "As the Fermi level rises through the gap, the defect's charge goes from +1 to −1. (+1/−1) lies 4.13 eV above the valence-band top and 1.76 eV below the conduction-band bottom. It takes more than one electron at once (negative U), and there the charge 0 lies 0.65 eV higher.", "Counting from the valence-band top, the study from r²SCAN's energies, in HSE06's gap of 5.1 eV, has (+1/−1) at 3.53 eV. That puts (+1/−1) 1.56 eV below HSE06's conduction-band bottom.", "At a charge of +1, it has 1 N at 1.01 Å. At a charge of −1, it has 4 Al at 1.87 to 2.16 Å and 2 N at 2.22 Å.", "The defect's own relaxation in DD-RSH-CAM gained 0.02 eV at +1, 0.01 eV at 0 and 0.01 eV at −1.", "From H₂ gas at 1000 K and 1 bar, whatever else that would form, H⁺ costs −2.77 eV with the Fermi level at the valence-band top."]}, "run_times": ["HSE06 single point, with a search for lower states, in our DFT code (96 atoms): 156 s on 8 vCPUs (AMD EPYC).", "HSE06 relaxation, with a search for lower states, in our DFT code, 4 runs (96 to 97 atoms): 151 to 1,144 s each on 8 vCPUs (AMD EPYC, Intel Xeon).", "HSE06 band edges of the host in our DFT code (16 atoms): 18 s on 16 vCPUs (AMD EPYC).", "HSE06 relaxation of the host's own cell in our DFT code (16 atoms): 50 s on 8 vCPUs (AMD EPYC).", "HSE06 band edges of the host in our DFT code (16 atoms): 128 s on 8 vCPUs (Intel Xeon).", "DD-RSH-CAM single point, with a search for lower states, in our DFT code (96 atoms): 243 s on 8 vCPUs (AMD EPYC).", "DD-RSH-CAM relaxation, with a search for lower states, in our DFT code, 4 runs (96 to 97 atoms): 151 to 1,368 s each on 8 vCPUs (AMD EPYC, Intel Xeon).", "DD-RSH-CAM band edges of the host in our DFT code (16 atoms): 27 s on 16 vCPUs (AMD EPYC).", "DD-RSH-CAM relaxation of the host's own cell in our DFT code (16 atoms): 93 s on 8 vCPUs (AMD EPYC).", "DD-RSH-CAM band edges of the host in our DFT code (16 atoms): 83 s on 8 vCPUs (AMD EPYC).", "HSE06 single point of a reference in our DFT code (2 atoms): 5 s on 8 vCPUs (AMD EPYC).", "DD-RSH-CAM single point of a reference in our DFT code (2 atoms): 21 s on 8 vCPUs (Intel Xeon).", "r²SCAN single point, with a search for lower states, in our DFT code, 3 runs (96 to 97 atoms): 30 to 123 s each on 8 vCPUs (AMD EPYC, Intel Xeon).", "r²SCAN single point of a reference in our DFT code (2 atoms): 4 s on 8 vCPUs (AMD EPYC).", "G₀W₀ of the host in our DFT code (16 atoms): 20 s on 16 vCPUs (AMD EPYC).", "G₀W₀ of a doped supercell in our DFT code, 2 runs (97 atoms): 41 s each on 16 vCPUs (AMD EPYC)."]}